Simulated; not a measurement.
{"step": "Ti(NH3)Br3* → Ti(NH3)Br2* + Br*", "face": "TiN(100)", "about": "Part of a network of reactions for the thermal atomic layer deposition of TiN on itself. The slab was cut from the crystal at rev-vdW-DF2's lattice (a = 4.230 Å), and is 6.4 Å thick, with its lowest 50% of atoms held and N and Ti outermost. In rev-vdW-DF2 it had the lowest surface energy of 6 endings with the film's own formula, of 6 low-index faces that aren't polar, each in its smallest cell. In rev-vdW-DF2's tests of this slab with Cl, CO and an adatom, a finer k-mesh than the energies' moved an energy of adsorption by up to 0.03 eV (1.4%), a wider cell (where the site was the same) by 0.010 eV (0.5%), and more held layers by 0.12 eV (6.2%), where the percentages are of those energies' mean size. Its low work function can bring the program's warning of density in the vacuum, but 7.5 Å more vacuum moved the energies of NH₃, NH₂ and Br by under 0.001 eV (0.1% of their binding). Vibrations are taken on a rigid slab, so by the reduced mass the stretch of a bond to one of its N, other than H's, can be a quarter or more too low.", "method": "Plane-wave PAW DFT in our DFT code. rev-vdW-DF2 made the structures and vibrations, from starts that learned potentials proposed, and r²SCAN+rVV10, optB88-vdW and RPBE are single points on those structures. optB88-vdW is close kin to rev-vdW-DF2, so their agreement shows little, and RPBE has no dispersion, so it binds large fragments too weakly. A star marks what is adsorbed. Each fragment is alone in its cell on a clean face, where a film that grows is crowded and rough. Energies are electronic, with no zero-point energy unless they say so. The slab is Ti48N48, with its lowest 48 atoms held, in a cell of 1.07 nm² by 25 Å, with a dipole correction. Its k-mesh is 2×2 shifted for structures and 3×3 for energies, which are extrapolated from a Gaussian smearing of 0.2 eV. Each energy had a search for lower electronic states. rev-vdW-DF2's also tested for a magnet, and the other methods have spin only where it found one. Wavenumbers are with the slab held still, so by the reduced mass the stretch of a bond to one of its atoms is too low, by up to about half where that atom is much the lighter. Reactants and products are each at their lowest found, and apart, from runs that aren't among those timed here. Atoms count as bonded within 1.22 times the sum of their covalent radii plus 0.1 Å, and hollows of different stacking aren't told apart.", "search": "The learned potential PET-MAD began 18 scans and 40 guesses with the bonds half made, and refined the lowest, which it also tried at 24 other places. Another learned potential climbed from 32 copies of the lowest tops. DFT tried 4 of the lowest paths, and a lower one may exist. Moves between sites and conformers are taken to be faster than the step. One calculator jumped between all these structures, which is the likely cause of any warning on its trajectory's energy.", "known_errors": ["Against 15 barriers of small molecules on Ru, Rh, Ir and NiAl, derived from measurements (three are those of functionals that match molecular beams, one of them RPBE), the mean absolute error was 0.41 eV (46% of the mean size) in rev-vdW-DF2, 0.50 (55%) in r²SCAN+rVV10, 0.35 (39%) in optB88-vdW and 0.16 (18%) in RPBE. On average rev-vdW-DF2 put the 7 from the gas 0.56 eV (77%) too low, the 5 splittings on the surface 0.29 eV (31%) too low and the 3 recombinations 0.28 eV (22%) too high. In rev-vdW-DF2, 29 differences between them of over 0.2 eV (0.87 on average) were 58% off, and 86% had the right sign. So rev-vdW-DF2 missed our pass mark (0.2 eV and 25%, with differences under 50% off and 85% right in sign). RPBE met it. Trends between faces are barely tested. No measured case had a halogen, a precursor or a large ligand, or was on Mo or a silicide.", "In all 26 whole reactions that were checked against tabulated enthalpies (of metal halides, carbonyls and RuO₄), all four methods put the way from the gaseous precursor to the film too far uphill, by a mean 1.6 to 1.9 eV a molecule (47% to 57% of the mean size). Their spread doesn't show this error, and how it's shared among the steps is unknown.", "A random 162 steps were searched again on PET-MAD alone, about three times as hard and from another seed. In rev-vdW-DF2 its top was over 0.1 eV lower (about 14% of a typical barrier) in 24, and that much higher in 11. Only 10 of the lower ones were converged saddles that lead to the products, and those were at most 0.5 eV lower.", "As a test of the program alone, VASP made r²SCAN+rVV10 single points on the same structures for 1099 steps of smaller fragments without spin. Its barriers differed from our DFT code's by a mean 0.004 eV (0.6% of their mean size), and by at most 0.03."], "outcome": "The top is a saddle that was converged on DFT's forces, with a negative curvature along its mode. DFT relaxations from its two sides gave the structures before and after it. Those could stop at 0.05 eV/Å, so either may be a shelf and no true minimum.", "top_above_the_reactants_eV": {"rev-vdW-DF2": 0.81, "r²SCAN+rVV10": 0.86, "optB88-vdW": 0.77, "RPBE": 0.6, "range": "0.26 eV, 34% of their mean size (0.09 eV without RPBE)"}, "reaction_energy_eV": {"rev-vdW-DF2": 0.72, "r²SCAN+rVV10": 0.76, "optB88-vdW": 0.67, "RPBE": 0.34, "range": "0.42 eV, 67% of their mean size (0.09 eV without RPBE)", "signs": "agree"}, "rates": {"about": "By transition-state theory, at kT/h over the highest in free energy of the top and the two sides, with no tunnelling, diffusion or count of equivalent paths. Where two fragments meet, a constant is per site, and is to be multiplied by both coverages. The adsorbate's atoms vibrate harmonically on a rigid slab, with imaginary modes and those under 50 cm⁻¹ raised to that, which understates the entropy of what is loosely bound.", "°C": [200, 300, 400], "forward": {"rev-vdW-DF2_zero_point_change_to_the_top_eV": -0.01, "rev-vdW-DF2_prefactor_over_the_top_at_300_°C_per_s": "1.6e+13", "log10_rate_constant_per_s": {"rev-vdW-DF2": [4.6, 6.1, 7.2], "r²SCAN+rVV10": [4.1, 5.8, 6.9], "optB88-vdW": [5.1, 6.6, 7.6], "RPBE": [6.9, 8.0, 8.8], "range": [2.8, 2.2, 1.9], "range_without_RPBE": [1.0, 0.8, 0.7]}}, "backward": {"rev-vdW-DF2_zero_point_change_to_the_top_eV": 0.0, "rev-vdW-DF2_prefactor_over_the_top_at_300_°C_per_s": "1.3e+12", "log10_rate_constant_per_s": {"rev-vdW-DF2": [11.1, 11.3, 11.4], "r²SCAN+rVV10": [11.1, 11.3, 11.4], "optB88-vdW": [11.1, 11.3, 11.4], "RPBE": [9.4, 9.9, 10.2], "range": [1.7, 1.4, 1.2], "range_without_RPBE": [0.0, 0.0, 0.0]}}}, "in_rev-vdW-DF2": {"apart": {"Ti(NH3)Br3*": "Ti to 1 N and 4 Ti; Br to 1 Ti (×3); N to 1 Ti", "Ti(NH3)Br2*": "Ti to 1 N and 4 Ti; Br to 1 Ti (×2)", "Br*": "Br to 1 Ti"}, "along_the_path": {"before": {"eV_against_the_top_on_the_structures_mesh": -0.81, "parting_Ti1–Br4_Å": 2.54, "bonded": "Ti to 1 N and 4 Ti; Br to 1 Ti (×3)"}, "top": {"eV_against_the_top_on_the_structures_mesh": 0.0, "parting_Ti1–Br4_Å": 3.92, "bonded": "Ti to 1 N and 4 Ti; Br to 1 Ti (×2); Br to 2 Ti"}, "after": {"eV_against_the_top_on_the_structures_mesh": -0.23, "parting_Ti1–Br4_Å": 5.43, "bonded": "Ti to 1 N and 4 Ti; Br to 1 Ti (×3)"}}, "at_the_top": {"bonds_to_the_slab_Å": {"Ti1–N(s)": [1.95], "Ti1–Ti(s)": [2.78, 3.01, 3.05, 3.32], "Br2–Ti(s)": [2.76], "Br3–Ti(s)": [2.77], "Br4–Ti(s)": [2.87, 2.94]}, "own_bonds_Å": {"Ti1–Br2": 2.48, "Ti1–Br3": 2.5, "Ti1–N5": 2.25, "N5–H6": 1.02, "N5–H7": 1.03, "N5–H8": 1.02}, "bader_charge_e": -0.48, "bader_charges_e": {"Ti1": 1.42, "Br2": -0.63, "Br3": -0.64, "Br4": -0.68, "N5": -1.08, "H6": 0.38, "H7": 0.37, "H8": 0.38}, "work_function_eV": {"clean": 3.17, "with_it": 3.67}, "d_band_centre_of_the_bonded_atoms_when_clean_eV": 0.79, "moment_of_the_cell_μB": 0.31, "largest_move_of_a_slab_atom_Å": 0.16, "wavenumbers_cm-1": "34i 46 51 59 71 80 99 103 109 119 129 138 171 274 306 361 534 546 1193 1586 1589 3303 3407 3443", "structure_Å": "Ti1 0.00 0.00 2.00; Br2 0.71 -2.28 2.69; Br3 0.04 2.39 2.72; Br4 3.88 -0.24 2.47; N5 -1.78 -0.23 3.36; H6 -2.22 -1.15 3.26; H7 -1.52 -0.12 4.35; H8 -2.50 0.47 3.16; Ti(s) 0.81 -2.04 -0.06; Ti(s) -0.02 2.26 -0.05; Ti(s) 2.57 0.53 -0.04; Ti(s) -1.79 -0.32 -0.10; N(s) 0.38 0.10 0.09; Ti(s) 4.92 -1.12 -0.05"}}, "run_times": ["a search for a fragment's poses with the learned potential PET-MAD (104 atoms): 526 s on 16 vCPUs (AMD EPYC).", "a search for a step's saddles with the learned potential PET-MAD (104 atoms): 883 s on 16 vCPUs (Intel Xeon).", "rev-vdW-DF2 search for a saddle and its ends in our DFT code, with the learned potential PET-MAD choosing the steps, 2 runs (104 atoms): 1,314 to 3,584 s each on 16 vCPUs (AMD EPYC, Intel Xeon).", "rev-vdW-DF2 relaxation of a slab in our DFT code (96 atoms): 72 s on 16 vCPUs (Intel Xeon).", "rev-vdW-DF2 single point on a slab in our DFT code, with a search for lower electronic states, 2 runs (96 atoms): 53 to 339 s each on 16 vCPUs (AMD EPYC, Intel Xeon).", "r²SCAN+rVV10 single point on a slab in our DFT code, with a search for lower electronic states (96 atoms): 141 s on 16 vCPUs (AMD EPYC).", "optB88-vdW single point on a slab in our DFT code, with a search for lower electronic states (96 atoms): 53 s on 16 vCPUs (AMD EPYC).", "RPBE single point on a slab in our DFT code, with a search for lower electronic states (96 atoms): 125 s on 16 vCPUs (Intel Xeon).", "searches for saddles and their ends with a learned potential, and not DFT (104 atoms): 21 s on one shared H100.", "rev-vdW-DF2 single point on a slab in our DFT code, with a search for lower electronic states (104 atoms): 584 s on 32 vCPUs (Intel Xeon).", "r²SCAN+rVV10 single point on a slab in our DFT code, with a search for lower electronic states (104 atoms): 786 s on 32 vCPUs (Intel Xeon).", "optB88-vdW single point on a slab in our DFT code, with a search for lower electronic states (104 atoms): 785 s on 32 vCPUs (Intel Xeon).", "RPBE single point on a slab in our DFT code, with a search for lower electronic states (104 atoms): 355 s on 32 vCPUs (Intel Xeon).", "rev-vdW-DF2 force constants of an adsorbate by finite differences in our DFT code, 2 runs (104 atoms): 984 to 1,114 s each on 16 vCPUs (Intel Xeon)."]}